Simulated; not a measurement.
{"material": "amorphous SiO₂/largely crystalline HfO₂ with an oxide layer of 50% Ge and 50% Y", "family": "dipole layers between amorphous silica and largely crystalline hafnia", "design": {"dopant": "Y", "codopant": "Ge", "share": 50}, "added_cations_1e14_per_cm2": {"Ge": 3.63, "Y": 3.63}, "method": "Learned potentials made this structure. NEP89 quenched the two films, and PET-MAD relaxed them, and then, with every mass set to 25 u, melted the middle of the stack at 5000 K, held it at 3200 K for 4.5 ps, cooled it to 1400 K in 9 ps and then to 100 K, and relaxed it. r²SCAN at 500 eV (PAW, Γ point, dipole correction) then relaxed it for up to 12 steps, towards 0.12 eV/Å. Atoms tagged 0 stayed where the potentials put them, and those tagged 2 moved as one body. The undoped stacks' and crystalline oxides' values were calculated beforehand in the DFT code, with the same PAW files. A threshold shift is the vacuum step of a blank, which is the same stack with a layer of HfO₂, less this stack's.", "check_against_measurements": "This method missed its check: for six elements, differences between mean shifts were 0.32 V off, where 0.25 was allowed and predicting no change gives 0.44. That supports a large change's direction, and not its size. The other quantities are unchecked. No measured shift was compared for Ge. Measured with Y alone, in other stacks: −0.14 V for 0.1 nm of its oxide, and −0.22 V for 0.7 nm (Zheng et al., IEEE Transactions on Electron Devices, 2022).", "limits": "There is no silicon channel, gate metal or fixed charge, and the layer was put at the interface by hand. The potentials have no explicit long-range electrostatics. PET-MAD's energies favour large dipoles more than r²SCAN's do, so it probably exaggerates differences between layers. The slab's free faces can set its gap. The melt's height is fixed by an assumed volume for each oxide, which the added thickness mostly repeats.", "note": "This is one small glass. Its step scatters from glass to glass by 0.6 to 1.2 V, depending on the layer, so only the mean of many is a prediction. A state's shares are as the DFT code divides it among the atoms, and another division would give other shares.", "zero_of_the_shifts": "The blank only adds HfO₂ to HfO₂, which should shift nothing, yet its vacuum step lies 0.26 ± 0.05 V from that of the stack with no layer, for an unknown cause. So the zero of these shifts is unsure by about that much, and those from the blank were mostly more negative than the measured ones. This layer's mean shift is negative from the blank and positive from the stack with no layer, so the calculation doesn't show which way it moves a threshold.", "threshold_shift_of_all_cells_V": {"mean": -0.162, "standard_error": 0.073, "cells": 127, "mean_from_the_stack_with_no_layer": 0.098}, "r2SCAN": {"vacuum_step_hafnia_less_silica_eV": -0.16, "slab_gap_eV": 3.88, "highest_filled_state_shares": {"O": 0.95, "Si": 0.0, "Hf": 0.02, "Ge": 0.01, "Y": 0.02}, "lowest_empty_state_shares": {"O": 0.67, "Si": 0.28, "Hf": 0.02, "Ge": 0.02, "Y": 0.01}, "threshold_shift_V": -1.011, "largest_force_left_eV_per_angstrom": 0.039, "dopants": {"Ge": {"effective_coordination_number": 3.92, "oxygen_bond_angstrom": 1.759, "share_of_its_oxygens_on_Si": 0.33, "share_of_its_oxygens_on_Hf": 0.53}, "Y": {"effective_coordination_number": 5.21, "oxygen_bond_angstrom": 2.252, "share_of_its_oxygens_on_Si": 0.38, "share_of_its_oxygens_on_Hf": 0.67}}, "Si_O_Si_bridges": 40, "oxygens_on_one_Si": 15, "O_O_bonds": 0}, "structure_from_the_learned_potentials": {"cell_angstrom": [10.5, 10.5, 29.0], "elements": "O O O O O Si Si O O O O O O O Si O O Si O O O Si Si Si Si O O Si O O O Si O Si O O O O O O O Si O O O Si O Si O O Si Si O O Si O Si O O Si Si O O O Si O Si O O Si O Si Hf Hf Hf Hf Hf O O O O Hf O O Hf O Hf Hf Hf O O O O Hf O Hf O O O O O O O O O O O O O O O Hf Hf O Hf O Hf O O O Hf O Hf O O O O Hf O Hf O Hf Hf Hf O O O O O O O O O Hf O O O O Ge Ge O O Y O Ge Y O O Y O O O Y O O Ge", "tags": "1110111100111110000111101000101100000110110110000100000100101100011000012121212121222121221112221112222122112112122122121111221111112122122122111111111111111111111111", "positions_angstrom": [[5.062, 10.101, 14.658], [2.476, 7.922, 10.625], [2.022, 4.614, 10.044], [6.349, 4.383, 5.697], [7.043, 8.867, 9.362], [1.976, 4.896, 14.314], [1.683, 4.073, 11.571], [2.214, 5.206, 12.661], [3.03, 7.819, 6.05], [0.044, 4.913, 8.428], [10.188, 0.212, 10.036], [8.389, 1.724, 11.547], [8.498, 9.622, 11.678], [5.668, 6.106, 12.04], [4.199, 10.016, 13.319], [4.617, 9.996, 6.218], [5.6, 1.878, 5.704], [1.66, 4.864, 8.484], [2.139, 3.711, 7.452], [0.684, 3.932, 14.546], [7.874, 7.207, 11.356], [4.129, 2.26, 11.732], [2.42, 8.414, 9.189], [7.954, 4.515, 5.962], [6.852, 5.98, 10.908], [3.749, 8.804, 8.399], [10.024, 2.492, 7.383], [2.183, 3.877, 5.831], [6.754, 2.705, 9.669], [4.959, 3.397, 7.777], [2.627, 9.647, 13.552], [7.956, 3.017, 10.661], [3.728, 3.622, 5.401], [8.817, 10.15, 6.098], [9.662, 0.844, 5.366], [1.021, 2.878, 5.236], [1.15, 9.013, 8.396], [2.576, 2.767, 11.879], [6.49, 6.389, 9.335], [2.187, 6.271, 7.889], [7.577, 4.542, 11.171], [9.325, 0.249, 17.111], [5.723, 0.973, 8.176], [9.53, 8.27, 9.614], [4.252, 0.745, 12.28], [6.803, 7.678, 8.249], [1.872, 5.429, 5.422], [10.202, 9.527, 8.88], [5.679, 7.827, 7.08], [0.08, 7.397, 12.017], [5.149, 3.364, 6.149], [10.038, 2.383, 5.755], [9.385, 9.998, 7.599], [8.171, 4.303, 7.577], [5.798, 0.552, 6.594], [4.266, 2.202, 10.085], [9.48, 3.697, 8.325], [8.848, 3.365, 5.215], [0.017, 0.533, 12.769], [4.233, 8.568, 6.884], [8.207, 8.546, 10.491], [9.278, 3.141, 9.766], [7.244, 10.468, 6.214], [8.555, 5.945, 5.445], [9.135, 7.288, 6.164], [0.116, 3.813, 11.922], [5.382, 2.343, 8.956], [8.223, 7.359, 7.523], [0.26, 7.228, 6.342], [1.817, 6.752, 6.378], [8.934, 8.699, 5.363], [9.498, 0.49, 11.547], [0.943, 1.388, 23.348], [6.108, 4.854, 19.606], [3.537, 3.138, 22.263], [9.932, 8.391, 19.483], [8.786, 6.638, 22.24], [4.168, 8.442, 17.778], [2.421, 4.886, 21.968], [7.079, 7.695, 13.974], [7.666, 4.888, 21.956], [2.847, 4.716, 18.685], [4.908, 3.142, 23.737], [7.35, 10.132, 23.773], [6.202, 1.386, 23.36], [1.31, 8.7, 19.178], [3.538, 6.639, 22.261], [4.533, 1.397, 19.554], [8.784, 10.137, 22.239], [2.094, 3.135, 23.785], [7.718, 0.619, 17.282], [10.372, 6.513, 18.276], [6.148, 0.023, 19.321], [6.203, 4.887, 23.357], [10.152, 3.137, 23.715], [0.947, 4.885, 23.35], [1.708, 9.528, 16.406], [8.37, 3.135, 13.973], [5.169, 2.348, 15.679], [4.947, 1.394, 21.778], [4.948, 8.388, 21.776], [7.351, 6.638, 23.771], [2.093, 6.638, 23.777], [9.028, 7.153, 15.63], [7.667, 8.387, 21.953], [10.194, 1.391, 21.759], [0.924, 3.942, 19.3], [6.243, 2.633, 19.487], [10.195, 8.392, 21.76], [4.873, 5.163, 18.073], [9.0, 2.956, 20.145], [6.204, 8.385, 23.355], [4.817, 8.083, 19.732], [7.351, 3.139, 23.773], [0.946, 8.389, 23.348], [6.288, 6.829, 19.804], [3.536, 10.141, 22.26], [4.907, 10.141, 23.732], [8.957, 6.759, 20.251], [2.092, 10.138, 23.781], [9.267, 7.577, 13.367], [1.954, 1.061, 19.126], [0.432, 2.038, 19.777], [8.89, 10.147, 20.139], [10.153, 6.639, 23.715], [4.907, 6.639, 23.736], [9.565, 9.214, 17.62], [2.542, 9.881, 18.161], [4.115, 0.735, 17.692], [4.513, 6.618, 16.589], [3.552, 6.602, 20.098], [9.596, 5.078, 19.424], [8.784, 3.138, 22.24], [7.732, 1.217, 19.317], [2.419, 1.39, 21.965], [10.195, 4.886, 21.762], [3.756, 9.993, 20.13], [2.422, 8.391, 21.967], [4.945, 4.892, 21.777], [6.316, 5.498, 15.607], [10.151, 10.143, 23.714], [7.666, 1.387, 21.962], [3.329, 4.22, 14.909], [1.023, 0.081, 14.58], [5.217, 3.157, 12.474], [1.618, 6.394, 14.765], [6.293, 7.896, 16.678], [9.927, 0.583, 15.697], [5.468, 7.37, 13.284], [9.746, 4.046, 13.501], [2.359, 1.497, 15.137], [4.762, 8.708, 12.431], [6.275, 3.598, 14.287], [9.083, 5.65, 13.514], [3.451, 2.64, 15.848], [5.72, 10.215, 16.668], [0.238, 8.626, 14.334], [3.688, 3.276, 20.077], [1.952, 7.638, 12.839], [2.91, 3.28, 17.39], [9.792, 1.334, 18.297], [7.813, 4.803, 18.668], [0.64, 7.526, 16.429], [2.659, 6.201, 17.26], [4.326, 6.994, 14.555], [7.338, 6.926, 15.656]]}, "structure_after_r2SCAN": {"cell_angstrom": [10.5, 10.5, 29.0], "elements": "O O O O O Si Si O O O O O O O Si O O Si O O O Si Si Si Si O O Si O O O Si O Si O O O O O O O Si O O O Si O Si O O Si Si O O Si O Si O O Si Si O O O Si O Si O O Si O Si Hf Hf Hf Hf Hf O O O O Hf O O Hf O Hf Hf Hf O O O O Hf O Hf O O O O O O O O O O O O O O O Hf Hf O Hf O Hf O O O Hf O Hf O O O O Hf O Hf O Hf Hf Hf O O O O O O O O O Hf O O O O Ge Ge O O Y O Ge Y O O Y O O O Y O O Ge", "tags": "1110111100111110000111101000101100000110110110000100000100101100011000012121212121222121221112221112222122112112122122121111221111112122122122111111111111111111111111", "positions_angstrom": [[4.996, 10.128, 14.457], [2.461, 7.808, 10.568], [2.024, 4.612, 10.025], [6.349, 4.383, 5.697], [7.033, 8.884, 9.336], [1.885, 4.977, 14.245], [1.626, 4.094, 11.543], [2.148, 5.242, 12.598], [3.03, 7.819, 6.05], [0.044, 4.913, 8.428], [10.154, 0.232, 9.99], [8.298, 1.699, 11.492], [8.498, 9.617, 11.652], [5.605, 6.125, 11.938], [4.148, 10.057, 13.116], [4.617, 9.996, 6.218], [5.6, 1.878, 5.704], [1.66, 4.864, 8.484], [2.139, 3.711, 7.452], [0.597, 4.011, 14.488], [7.827, 7.219, 11.295], [4.053, 2.318, 11.645], [2.414, 8.364, 9.159], [7.954, 4.515, 5.962], [6.816, 5.984, 10.856], [3.749, 8.804, 8.399], [10.024, 2.492, 7.383], [2.183, 3.877, 5.831], [6.683, 2.726, 9.684], [4.959, 3.397, 7.777], [2.569, 9.73, 13.343], [7.903, 3.026, 10.647], [3.728, 3.622, 5.401], [8.817, 10.15, 6.098], [9.662, 0.844, 5.366], [1.021, 2.878, 5.236], [1.15, 9.013, 8.396], [2.498, 2.776, 11.851], [6.468, 6.386, 9.285], [2.187, 6.271, 7.889], [7.554, 4.563, 11.133], [9.178, 0.438, 16.82], [5.723, 0.973, 8.176], [9.517, 8.268, 9.587], [4.242, 0.794, 12.107], [6.803, 7.678, 8.249], [1.872, 5.429, 5.422], [10.202, 9.527, 8.88], [5.679, 7.827, 7.08], [0.004, 7.393, 11.918], [5.149, 3.364, 6.149], [10.038, 2.383, 5.755], [9.385, 9.998, 7.599], [8.171, 4.303, 7.577], [5.798, 0.552, 6.594], [4.156, 2.256, 9.998], [9.48, 3.697, 8.325], [8.848, 3.365, 5.215], [0.015, 0.65, 12.632], [4.233, 8.568, 6.884], [8.195, 8.554, 10.457], [9.227, 3.124, 9.748], [7.244, 10.468, 6.214], [8.555, 5.945, 5.445], [9.135, 7.288, 6.164], [0.053, 3.857, 11.865], [5.341, 2.34, 8.947], [8.223, 7.359, 7.523], [0.26, 7.228, 6.342], [1.817, 6.752, 6.378], [8.934, 8.699, 5.363], [9.447, 0.522, 11.483], [0.732, 1.601, 23.046], [5.945, 5.043, 19.332], [3.327, 3.351, 21.961], [9.735, 8.588, 19.212], [8.575, 6.851, 21.937], [4.003, 8.626, 17.515], [2.21, 5.1, 21.665], [6.97, 7.784, 13.812], [7.455, 5.102, 21.653], [2.645, 4.931, 18.478], [4.698, 3.355, 23.434], [7.14, 10.345, 23.471], [5.992, 1.599, 23.057], [1.117, 8.861, 18.906], [3.328, 6.853, 21.958], [4.348, 1.63, 19.256], [8.573, 10.351, 21.936], [1.884, 3.348, 23.482], [7.564, 0.775, 16.963], [10.232, 6.69, 18.047], [5.959, 0.239, 18.98], [5.992, 5.101, 23.054], [9.942, 3.35, 23.412], [0.736, 5.098, 23.047], [1.606, 9.663, 16.173], [8.29, 3.182, 13.838], [5.097, 2.441, 15.534], [4.737, 1.607, 21.475], [4.737, 8.601, 21.474], [7.141, 6.851, 23.468], [1.882, 6.851, 23.474], [8.894, 7.288, 15.488], [7.456, 8.6, 21.65], [9.984, 1.604, 21.456], [0.729, 4.137, 19.026], [6.052, 2.839, 19.178], [9.985, 8.605, 21.458], [4.699, 5.336, 17.823], [8.789, 3.156, 19.837], [5.994, 8.598, 23.052], [4.662, 8.276, 19.449], [7.14, 3.352, 23.47], [0.736, 8.602, 23.045], [6.102, 7.011, 19.571], [3.325, 10.354, 21.957], [4.696, 10.354, 23.429], [8.738, 6.963, 19.946], [1.881, 10.351, 23.478], [9.19, 7.646, 13.256], [1.718, 1.237, 18.842], [0.23, 2.24, 19.491], [8.682, 10.358, 19.834], [9.943, 6.852, 23.412], [4.696, 6.852, 23.434], [9.421, 9.41, 17.344], [2.371, 10.057, 17.945], [3.899, 0.939, 17.402], [4.343, 6.767, 16.358], [3.365, 6.81, 19.802], [9.401, 5.276, 19.142], [8.573, 3.352, 21.938], [7.558, 1.431, 18.991], [2.209, 1.603, 21.662], [9.984, 5.099, 21.46], [3.576, 10.206, 19.828], [2.211, 8.604, 21.664], [4.735, 5.106, 21.474], [6.174, 5.631, 15.393], [9.94, 10.357, 23.411], [7.456, 1.6, 21.659], [3.259, 4.351, 14.834], [0.998, 0.199, 14.417], [5.144, 3.23, 12.357], [1.479, 6.477, 14.642], [6.14, 8.016, 16.498], [9.845, 0.756, 15.433], [5.376, 7.443, 13.111], [9.67, 4.116, 13.432], [2.305, 1.638, 14.948], [4.728, 8.775, 12.21], [6.208, 3.694, 14.167], [8.989, 5.708, 13.432], [3.379, 2.739, 15.747], [5.555, 10.367, 16.473], [0.159, 8.737, 14.157], [3.496, 3.474, 19.825], [1.871, 7.689, 12.766], [2.782, 3.433, 17.239], [9.594, 1.545, 18.001], [7.626, 5.024, 18.35], [0.521, 7.688, 16.26], [2.491, 6.39, 17.053], [4.153, 7.114, 14.314], [7.206, 7.049, 15.504]]}, "run_times": ["melt and quench of 2 cells with the learned potential PET-MAD, 64 runs (166 atoms): 2,985 to 5,822 s each on 4 vCPUs (AMD EPYC, Intel Xeon).", "r²SCAN relaxation, 128 runs (166 atoms): 103 to 894 s each on 16 vCPUs (AMD EPYC, Intel Xeon).", "HSE06 single point, 4 runs (166 atoms): 470 to 863 s each on 16 vCPUs (AMD EPYC, Intel Xeon)."]}